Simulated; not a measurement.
{"formula": "Ta6W5Al", "space_group": "Immm", "property": "electric field gradients and quadrupole couplings", "method": {"name": "r²SCAN", "program": "dft", "known_error": "In our tests on 74 crystals, 83 quadrupole couplings of various elements lay typically 10% from the measured ones, and within 25% four times in five, though small ones can be far off."}, "notes": ["The gradients are for atoms at rest. Vzz is the tensor's principal value of largest size. A coupling is the size of eQVzz/h, for the isotope's tabulated quadrupole moment Q (Stone, IAEA, INDC(NDS)-0833, 2021). A site's number counts its element's sites in the structure's order.", "Spin–orbit coupling is left out, which can move the gradients at and beside Ta and W. In our tests it moved some heavy elements' by next to nothing, and Bi's in Bi₂Se₃ by over half.", "We haven't compared a gradient at W1, W2 and W3 with measurement, so the known error doesn't cover it."], "caution": "Some of these results are doubtful; see the notes after them.", "structure": {"cell": {"a": 4.548, "b": 6.459, "c": 13.731}, "sites": [["Ta", "4g", 0, 0.2431, 0], ["Ta", "8l", 0, 0.2528, 0.3321], ["W", "2b", 0, 0.5, 0.5], ["W", "4i", 0, 0, 0.1682], ["W", "4j", 0.5, 0, 0.3394], ["Al", "2c", 0.5, 0.5, 0]], "relaxed_in": "r²SCAN", "starting_structure": "a calculated one from the Alexandria database"}, "values": {"sites": {"Ta1": {"Vzz_1e21_V_per_m2": 12.3, "asymmetry": 0.64, "isotope": "181Ta", "quadrupole_coupling_size_MHz": 943, "highest_NQR_line_MHz": 193}, "Ta2": {"Vzz_1e21_V_per_m2": 10.0, "asymmetry": 0.41, "isotope": "181Ta", "quadrupole_coupling_size_MHz": 767, "highest_NQR_line_MHz": 162}, "W1": {"Vzz_1e21_V_per_m2": 14.5, "asymmetry": 0.26}, "W2": {"Vzz_1e21_V_per_m2": 1.34, "asymmetry": 0.99}, "W3": {"Vzz_1e21_V_per_m2": -3.88, "asymmetry": 0.77}, "Al": {"Vzz_1e21_V_per_m2": 0.23, "asymmetry": 0.75, "Vzz_axis": "along b", "isotope": "27Al", "quadrupole_coupling_size_MHz": 0.83, "highest_NQR_line_MHz": 0.229}}}, "ground_state": {"method": "r²SCAN", "program": "dft", "energy_above_hull_meV_per_atom": 36, "magnetic_order": "none"}, "notes_on_the_results": {"notes": ["By Löwdin's projections, Al's p orbital along the axis of Vzz holds 0.87 electrons, and the two across it 0.88 each on average. These counts move charge from anions to cations, so they compare only between sites with like neighbours, and to about 0.03 electron. In our tests an imbalance of under 0.2 electron followed the gradient poorly.", "At Ta1, Ta2, W1, W2 and W3, a coarser mesh of k-points may change the gradient by up to a quarter, or by 0.04 × 10²¹ V/m² where it is small.", "Where the asymmetry is near 1, Vzz's sign and axis say little."]}, "run_times": {"this_property": ["r²SCAN single point with electric field gradients, 2 runs (12 atoms): 10 s (480 k-points) and 14 s (960 k-points) on 16 vCPUs.", "r²SCAN single point (12 atoms, 480 k-points): 14 s on 16 vCPUs (AMD EPYC).", "Together these used 10 vCPU-minutes."]}}